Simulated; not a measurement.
{"formula": "CuMgTi(PO4)3", "space_group": "R3c", "property": "refractive index and optical absorption", "method": {"name": "r²SCAN by independent particles, moved to HSE06's gap, without excitons, local fields, phonons or spin–orbit coupling", "program": "dft", "known_error": "We have no test on magnets, and in our tests on 54 other crystals with direct gaps over 1.2 eV, it missed the refractive index measured below the gap by 3% on average."}, "notes": ["The onsets share the error of HSE06's gap. In our tests on nine magnetic oxides of copper, HSE06's gap was always wider than the measured one, by 1.4 eV on average.", "Coordinates of k are in the reciprocal axes of the conventional cell.", "The remaining notes are on the crystal's structure and ground state.", "r²SCAN can choose the wrong magnetic order, or give one to a crystal that really has none."], "caution": "Some of these results are doubtful; see the notes after them.", "values": {"refractive_index_at_long_wavelengths": 2.01, "electronic_permittivity": 4.03, "refractive_index_at_589_nm": 2.32, "refractive_index_at_589_nm_by_polarisation": {"across c": 2.32, "along c": 2.33}, "birefringence_at_long_wavelengths": 0.004, "birefringence_at_589_nm": 0.009, "abbe_number": null, "onset_of_direct_absorption_at_1_per_μm_eV": 2.42, "onset_above_band_gap_eV": 0.12, "onset_of_direct_absorption_at_10_per_μm_eV": 2.51, "direct_absorption_at_589_nm_per_μm": 0, "efficiency_of_an_ideal_solar_cell_0.5_μm_thick_by_direct_absorption_percent": 13.2}, "structure": {"cell": {"a": 8.506, "c": 20.33}, "sites": [["Cu", "6a", 0, 0, 0.0016], ["Mg", "6a", 0, 0, 0.1414], ["Ti", "6a", 0, 0, 0.2873], ["P", "18b", -0.0014, 0.2933, 0.3953], ["O", "18b", 0.003, 0.2004, 0.4578], ["O", "18b", 0.0175, 0.1816, 0.0687], ["O", "18b", 0.148, 0.4754, 0.0004], ["O", "18b", 0.1693, 0.4829, 0.3854]], "relaxed_in": "r²SCAN", "starting_structure": "a calculated one from the Materials Project"}, "ground_state": {"method": "r²SCAN", "program": "dft", "energy_above_hull_meV_per_atom": 53, "magnetic_order": "antiferromagnetic"}, "notes_on_the_results": {"notes": ["Every transition is moved up by 1.24 eV, which makes the least direct gap 2.42 eV, as in HSE06. The band gap in HSE06 is 2.31 eV, and without phonons nothing is absorbed between the two.", "The transition across r²SCAN's least direct gap, at a point near k = (0, 0.07, 0.91), is forbidden or nearly so: its Kane energy 2|p|²/m is under 0.01 eV. No transition at that point up to 3.0 eV higher has a mean Kane energy of 1 eV. But absorption is strong just above that gap, so the transition across the least direct gap doesn't describe the edge.", "The polarisations' onsets lie close together: their spread, from where one reaches 1 per μm to where all do, is 0.02 eV.", "Up to 9 eV, the mean ε₂, smoothed by 0.1 eV, has peaks of 5.8 at 2.7 eV and 2.7 at 5.3 eV.", "The mean index rises by 0.9704 from 656 to 486 nm, for an Abbe number of 1.4, which doesn't count, since the crystal absorbs at or near those wavelengths.", "Sunlight (AM1.5G) offers 8.8 mA/cm² above the band gap of 2.31 eV, of which a film 500 nm thick on a mirror, with no reflection at its front, absorbs 7.1 by direct transitions. With only the radiative loss of a perfect absorber with that gap, a film's efficiency would be 13.2%. That is as uncertain as the absorption near the edge.", "The shift exceeds the gap that it corrects, so the strength of the absorption near the edge is uncertain. Where that absorption is strong, the index is uncertain too, even at long wavelengths. In a magnet one shift for all transitions is crude, and those within an ion's own shell, which colour many such crystals, are missing.", "The remaining notes are on the crystal's structure and ground state.", "Without a U, the gap in r²SCAN of a compound with moments on an open d shell can be several times too narrow."]}, "run_times": {"this_property": ["HSE06 single point with band energies (36 atoms, 16 k-points, bands at 3 k-points, spin-polarised): 2.3 min on 16 vCPUs (AMD EPYC).", "r²SCAN single point with independent-particle optics (36 atoms, 98 k-points, 235 bands, k·p interpolation between the k-points, spin-polarised): 94 s on 16 vCPUs (AMD EPYC).", "r²SCAN single point with independent-particle optics (36 atoms, 98 k-points, 1 k-point for the optics, 55 empty bands, spin-polarised): 87 s on 16 vCPUs (AMD EPYC).", "Together these used 86 vCPU-minutes."]}}